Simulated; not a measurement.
{"formula": "RbY(SeO3)Cl2", "space_group": "P-1", "property": "lattice thermal conductivity", "of": {"temperature_K": 600}, "method": {"name": "the phonons' Boltzmann equation by relaxation times, with three-phonon and isotope scattering, and wave-like tunnelling between branches, on forces from r²SCAN", "program": "The DFT code and phono3py 4.13, with our own scripts for the force constants", "known_error": "In our tests near 300 K, some in PBEsol, crystals that were too anharmonic for this method or had imaginary modes came out at 0.3 to 4 times the measured value."}, "notes": ["The crystal is taken as perfectly ordered, and any mixing of its elements on one kind of site, as in a solid solution, would usually lower the conductivity, and greatly if their masses differ widely.", "An element's sites are numbered in the order in which the structure lists them.", "Wavevectors q are in the reciprocal axes of the conventional cell.", "The remaining notes are on the crystal's structure and ground state.", "The gap in r²SCAN is typically 20 to 30% too narrow, by our tests."], "caution": "Some of these results are doubtful; see the notes after them.", "structure": {"cell": {"a": 6.585, "b": 6.991, "c": 8.833, "alpha": 80.98, "beta": 74.71, "gamma": 88.88}, "sites": [["Rb", "2i", 0.2349, 0.2188, 0.3847], ["Y", "2i", 0.1399, 0.7529, 0.9804], ["Se", "2i", 0.3689, 0.2601, 0.9117], ["Cl", "2i", 0.1048, 0.6875, 0.2889], ["Cl", "2i", 0.2438, 0.8293, 0.6654], ["O", "2i", 0.1829, 0.0765, 0.985], ["O", "2i", 0.1858, 0.4301, 0.9708], ["O", "2i", 0.4969, 0.7592, 0.9499]], "relaxed_in": "r²SCAN", "starting_structure": "a calculated one from the Materials Cloud three-dimensional crystals database, as copied in the data set Massive Atomic Diversity"}, "values": {"conductivity_W_per_m_K": null}, "ground_state": {"method": "r²SCAN", "program": "dft", "energy_above_hull_meV_per_atom": 0, "magnetic_order": "none"}, "notes_on_the_results": {"notes": ["The conductivity isn't settled, since the fitted force constants give imaginary phonons, among them one of 4i cm⁻¹ at q = (−1/12, 1/2, 1/12) (in the Brillouin zone of P-1), with 49% of its kinetic energy on Rb and 24% on Cl (17% on Cl1), which may be the fit's error or a real instability.", "With the imaginary modes simply left out, phono3py gives 0.61 W/(m K) at 600 K, as a mean over directions, with principal values from 0.33 to 0.78. That is by relaxation times and tunnelling, and without four-phonon scattering. It may be far off, and counts as no value. In our test in DFT, five real crystals with modes of up to 110i cm⁻¹ came out at 0.3 to 1.9 times their measured conductivities.", "Its harmonic spectrum, by frozen waves, leaves it unsettled whether any mode is imaginary. The lowest came out at 7i cm⁻¹ at q = (0, 1/2, 0)."]}, "run_times": {"this_property": ["Drawing of randomly displaced supercells: 3 s on 4 vCPUs (AMD EPYC).", "r²SCAN single point, 90 runs: from 7 s (80 atoms, 2 k-points) to 22 s (80 atoms, 4 k-points) on 16 vCPUs (AMD EPYC), summing to 19 min.", "r²SCAN single point, 56 runs: from 16 s (48 atoms, 2 k-points) to 26 s (48 atoms, 4 k-points) on 4 vCPUs (AMD EPYC), summing to 21 min.", "r²SCAN DFPT permittivity and Born charges with their ground state (16 atoms, 30 k-points, further k-points of its own for the field's response): 10 s on 16 vCPUs (AMD EPYC).", "phono3py, harmonic phonons, after a fit of force constants to given forces (16 atoms, 441 q-points): 7.3 min on 16 vCPUs (Intel Xeon).", "phono3py, phonon Boltzmann transport by relaxation times with three-phonon scattering, after a fit of force constants to given forces (16 atoms, 441 q-points): 9.1 min on 16 vCPUs (AMD EPYC).", "Together these used 11 vCPU-hours."]}}